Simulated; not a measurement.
{"formula": "Mg(BH4)2", "space_group": "F222", "property": "Bader charges", "method": {"name": "r²SCAN, with Bader's analysis of the density", "program": "our DFT code", "known_error": "In our tests on over 100 crystals, our DFT code's and VASP's mean charges of an element differed by 0.01 e in the median, and by about 0.3 e at most, in perchlorates, where our DFT code's match a calculation with all the electrons."}, "notes": ["A Bader charge is not an oxidation state: in a salt it's usually smaller, and in an alloy it also counts how the atoms share the space.", "Our own script averages the atoms' charges, and gives any maximum of the density on a bond between two like atoms of a non-metal or metalloid to those atoms.", "The remaining notes are on the crystal's structure and ground state.", "The gap in r²SCAN is typically 20 to 30% too narrow, by our tests."], "values": {"mean_charges_e": {"Mg": 1.73, "B": 1.78, "H": -0.66}, "mean_basin_volumes_Å3": {"Mg": 5.5, "B": 3.8, "H": 10.8}}, "structure": {"cell": {"a": 9.923, "b": 11.491, "c": 11.601}, "sites": [["Mg", "4a", 0, 0, 0], ["Mg", "4c", 0.25, 0.25, 0.25], ["B", "16k", 0.1514, 0.1145, 0.1156], ["H", "16k", 0.0851, 0.177, 0.1795], ["H", "16k", 0.1234, 0.1424, 0.0172], ["H", "16k", 0.1247, 0.0143, 0.141], ["H", "16k", 0.2269, 0.1245, 0.3753]], "relaxed_in": "r²SCAN", "starting_structure": "a calculated one from the Open Quantum Materials Database"}, "ground_state": {"method": "r²SCAN", "program": "our DFT code", "energy_above_hull_meV_per_atom": 0, "magnetic_order": "none"}, "notes_on_the_results": {"notes": ["The basins leave out 40% of the cell, where the density is under 0.001 electrons per bohr³.", "The remaining notes are on the crystal's structure and ground state.", "The crystal's structure is within 0.1 Å of space group I-4m2."]}, "run_times": {"this_property": ["Our DFT code, r²SCAN single point with Bader charges (22 atoms, 5×5×5 k-mesh): 35 s on 4 vCPUs (Intel Xeon)."]}}